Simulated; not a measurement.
{"formula": "Sc4RhGa3", "space_group": "P4/mmm", "property": "electric field gradients and quadrupole couplings", "method": {"name": "r²SCAN", "program": "dft", "known_error": "In our tests on 74 crystals, 83 quadrupole couplings of various elements lay typically 10% from the measured ones, and within 25% four times in five, though small ones can be far off."}, "notes": ["The gradients are for atoms at rest. Vzz is the tensor's principal value of largest size. A coupling is the size of eQVzz/h, for the isotope's tabulated quadrupole moment Q (Stone, IAEA, INDC(NDS)-0833, 2021). A site's number counts its element's sites in the structure's order."], "caution": "Some of these results are doubtful; see the notes after them.", "structure": {"cell": {"a": 3.31, "c": 13.241}, "sites": [["Sc", "2g", 0, 0, 0.1164], ["Sc", "2g", 0, 0, 0.3712], ["Rh", "1c", 0.5, 0.5, 0], ["Ga", "1d", 0.5, 0.5, 0.5], ["Ga", "2h", 0.5, 0.5, 0.2423]], "relaxed_in": "r²SCAN", "starting_structure": "a calculated one from the Alexandria database"}, "values": {"sites": {"Sc1": {"Vzz_1e21_V_per_m2": 0.37, "asymmetry": 0.0, "isotope": "45Sc", "quadrupole_coupling_size_MHz": 1.96, "highest_NQR_line_MHz": 0.42}, "Sc2": {"Vzz_1e21_V_per_m2": 0.01}, "Rh": {"Vzz_1e21_V_per_m2": -2.4, "asymmetry": 0.0}, "Ga1": {"Vzz_1e21_V_per_m2": -1.5, "asymmetry": 0.0, "Vzz_axis": "along c", "isotope": "69Ga", "quadrupole_coupling_size_MHz": 6.22, "highest_NQR_line_MHz": 3.11}, "Ga2": {"Vzz_1e21_V_per_m2": -0.19, "asymmetry": 0.0, "Vzz_axis": "along c (towards a neighbouring Rh)", "isotope": "69Ga", "quadrupole_coupling_size_MHz": 0.766, "highest_NQR_line_MHz": 0.383}}}, "ground_state": {"method": "r²SCAN", "program": "dft", "energy_above_hull_meV_per_atom": 32, "magnetic_order": "none"}, "notes_on_the_results": {"notes": ["By Löwdin's projections, Ga1's p orbital along the axis of Vzz holds 0.86 electrons, and the two across it 0.82 each on average; Ga2's p orbital along the axis of Vzz holds 0.89 electrons, and the two across it 0.84 each on average. These counts move charge from anions to cations, so they compare only between sites with like neighbours, and to about 0.03 electron. In our tests an imbalance of under 0.2 electron followed the gradient poorly.", "At Sc1, Sc2 and Rh, a coarser mesh of k-points may change the gradient by up to a quarter, or by 0.04 × 10²¹ V/m² where it is small.", "At Sc2 the asymmetry comes out as 0.00, and 45Sc's coupling and highest NQR line as 0.06 and 0.013 MHz. Only Vzz is given as a value, and it shows only that the gradient is near zero, since in a metal so small a one may be mostly the k-mesh's noise."]}, "run_times": {"this_property": ["r²SCAN single point with electric field gradients (8 atoms, 2,704 k-points): 13 s on 16 vCPUs (AMD EPYC).", "r²SCAN single point with electric field gradients (8 atoms, 1,350 k-points): 36 s on 4 vCPUs (AMD EPYC).", "r²SCAN single point (8 atoms, 676 k-points): 27 s on 4 vCPUs (AMD EPYC).", "Together these used 7.7 vCPU-minutes."]}}